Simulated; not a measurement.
{"what": "The least recoil energy that knocks Ru off a surface, as in sputtering and in the ion step of plasma atomic layer etching", "surface": "bare Ru(0001), then modified (added Cl: 6 in the cell, or 7.9 per nm²)", "kick": "It's given to the Ru atom, along the outward normal.", "series": "Other records change the material, its ending, the modifier, its coverage, the kicked atoms or the angle.", "method": "Born–Oppenheimer molecular dynamics in plane-wave PAW DFT, with r²SCAN in VASP, a cutoff of 400 eV and no dipole correction. It has a shifted 2×2 mesh, Gaussian smearing of 0.2 eV, whose free energy it follows, and the PAW files Cl and Ru.", "search": "The kicked atoms are given one common velocity, and the rest start still, at 0 K. Velocity Verlet moves them on VASP's forces, with no thermostat and a time step that keeps each move under about 0.1 Å. As bonds stretch, the electrons are solved again from spin-polarised starts, and a lower state is taken. A trial near the threshold then goes back to about where that state became the lower. The energy that it still gains is added to the outward motion of the kicked atoms and their ligands. A trial ends once the leading atom has turned back, or has come clear, with whatever it carries, by 2.5 Å more than the covalent radii's sum and at least 4 Å, or by 0.8 Å less once it's over the whole slab and pulled by under 0.2 eV/Å. One that does neither in 1.6 ps or 700 steps, or that nears the slab's next image, counts as not leaving. One that is clear counts as leaving if it has energy to spare. That is its kinetic energy along the normal, less the binding that remains and the numerical drift of the total energy, of which a hot molecule, or one with atoms that weren't kicked, is charged only its rise's share. The binding comes from the slab and the fragment calculated apart, each neutral and as it stands. Kicks are tried until one that takes it off and one that doesn't lie within 6%. That assumes that a stronger kick never does less, which can fail where the atom runs into others or can take them with it.", "limits": "This is one site and one direction, and counts only the first flight. What leaves is taken to be neutral, and the electrons stay in their lowest state that was found. Their total spin is free to change, which a real flight may be too quick for, and would then cost more. There are no vibrations, which would spread the threshold, and no spin–orbit coupling, which would lower it for a heavy open-shell atom. It isn't the ion energy at which sputtering begins, since an ion passes on only part of its energy, and that has to be turned outwards.", "check_against_measurements": "Three thresholds in r²SCAN were checked against electron-beam damage. A threshold's largest part is the energy to free an atom, which was checked by 24 elements' cohesive energies, without zero-point or spin–orbit terms. In r²SCAN those are a mean of 0.36 eV (6%) off, and the differences between elements 0.51 eV (25%), of which 94% have the right sign. The three thresholds meet the marks that were set beforehand, but those differences miss theirs, of 20%, so a comparison between elemental solids is rough. Ru's own cohesive energy is 6.36 eV, 5.7% under the measured one (Kittel, 2005). Its bonds to other elements weren't checked.", "slab": "Ru₆₀Cl₆, over 76 Å². The slab was cut from the bulk crystal, with 5 atomic layers. The lowest 2 are held at the bulk's places. The modified layer is the lowest, in r²SCAN+rVV10 in our DFT code, of those that learned potentials proposed after 12,590 trial structures. A plasma leaves a layer that is less ordered, and often thicker. Its lattice is r²SCAN+rVV10's, from our DFT code. Its free atoms were relaxed in r²SCAN in VASP, to a largest force of 0.02 eV/Å.", "threshold_in_r²SCAN": {"no_threshold": "The search was stopped unfinished, for want of computing time. A kick of 10.25 eV took the Ru off, as RuCl. The threshold may be much lower."}, "the_kicked_atoms": {"about": "In r²SCAN, before the kick. Bonds are judged by distance, up to 1.25 times the covalent radii's sum, but none is counted between a compound's cations, and only one for an H on a non-metal. Bader's charges scatter by about 0.1 e between like atoms.", "kicked_mass_Da": 101.1, "depth_of_the_Ru_under_the_highest_atom_Å": 2.09, "bonds_to_the_rest_Å": {"Ru–Ru": [2.55, 2.56, 2.58, 2.68, 2.7, 2.7, 2.73, 2.74, 2.75], "Ru–Cl": [2.63, 2.83, 2.96]}, "in_the_way": "Going straight, a kicked Ru would pass 1.76 Å from Cl 63. They're 2.63 Å apart at rest, and their covalent radii sum to 2.48. So it probably has to squeeze past, and the threshold may not be a measure of its bonds alone.", "Bader_charges_e": {"the_kicked_Ru": 0.23, "mean_of_the_atoms_that_hold_it": {"Cl": -0.44, "Ru": 0.15}}}, "frozen_removal_energy": {"about": "The energy to take the kicked atoms far away with every atom frozen, theirs and the slab's, as single points on the r²SCAN structure. The slab and the free atoms are each neutral, and each the lowest that a few starting spins led to. The other methods start from r²SCAN's electronic states, and only rVV10 has long-range dispersion. Nothing relaxes, so it's more than a desorption energy.", "eV": {"r²SCAN": 7.57, "r²SCAN+rVV10": 8.04, "PBEsol": 9.37, "RPBE": 6.9}, "the_methods": "agree that it costs energy", "spread_eV": 2.46, "spread_%_of_r²SCAN's": 32.5, "moments_in_r²SCAN_μB": {"free Ru": 4, "the slab that is left": 0.0}}, "trials_in_r²SCAN": [{"kick_eV": 10.25, "outcome": "RuCl leaves", "after_fs": 765, "steps_calculated": 210, "highest_rise_Å": 6.74, "kinetic_energy_along_the_normal_eV": 0.14, "binding_that_remains_eV": 0.06, "spare_eV": 0.17, "gained_by_changes_of_spin_state_eV": 0.25, "drift_of_the_total_energy_%_of_the_kick": -2.4}, {"kick_eV": 10.9, "outcome": "RuCl₂ leaves", "after_fs": 312, "steps_calculated": 103, "highest_rise_Å": 5.57, "kinetic_energy_along_the_normal_eV": 1.16, "binding_that_remains_eV": 0.11, "spare_eV": 1.15, "gained_by_changes_of_spin_state_eV": 0.23, "drift_of_the_total_energy_%_of_the_kick": -1.7}], "tests_of_the_method": {"The frozen removal energy in r²SCAN on a shifted 4×4 mesh": {"eV": 7.56, "difference_eV": -0.01, "difference_%": -0.1}}, "structure": {"about": "In Å, with atoms counted from 0.", "cell": [[9.343, 0.0, 0.0], [-4.671, 8.091, 0.0], [0.0, 0.0, 24.5]], "symbols": ["Ru", "Ru", "Ru", "Ru", "Ru", "Ru", "Ru", "Ru", "Ru", "Ru", "Ru", "Ru", "Ru", "Ru", "Ru", "Ru", "Ru", "Ru", "Ru", "Ru", "Ru", "Ru", "Ru", "Ru", "Ru", "Ru", "Ru", "Ru", "Ru", "Ru", "Ru", "Ru", "Ru", "Ru", "Ru", "Ru", "Ru", "Ru", "Ru", "Ru", "Ru", "Ru", "Cl", "Cl", "Ru", "Ru", "Ru", "Ru", "Ru", "Ru", "Ru", "Ru", "Ru", "Ru", "Ru", "Ru", "Ru", "Ru", "Ru", "Ru", "Ru", "Ru", "Cl", "Cl", "Cl", "Cl"], "positions": [[-1.557, 5.394, 2.0], [3.114, 0.0, 2.0], [0.779, 1.348, 2.0], [0.779, 4.045, 2.0], [0.779, 6.742, 2.0], [3.114, 2.697, 2.0], [3.114, 5.394, 2.0], [7.786, 0.0, 2.0], [5.45, 1.348, 2.0], [5.45, 4.045, 2.0], [-3.893, 6.742, 2.0], [-1.557, 2.697, 2.0], [-0.779, 4.045, 4.126], [-0.779, 6.742, 4.126], [1.557, 0.0, 4.126], [1.557, 2.697, 4.126], [1.557, 5.394, 4.126], [3.893, 1.348, 4.126], [3.893, 4.045, 4.126], [3.893, 6.742, 4.126], [6.228, 0.0, 4.126], [6.228, 2.697, 4.126], [-3.114, 5.394, 4.126], [-0.779, 1.348, 4.126], [-1.552, 5.393, 6.273], [3.114, -0.004, 6.271], [0.774, 6.742, 6.265], [3.115, 5.383, 6.265], [7.779, 0.005, 6.257], [-3.887, 6.737, 6.264], [-0.782, 4.029, 8.456], [-0.786, 6.749, 8.459], [1.565, 5.382, 8.426], [3.884, 4.04, 8.407], [3.884, 6.744, 8.386], [-3.117, 5.383, 8.411], [-1.558, 5.391, 10.473], [3.073, 0.043, 10.509], [0.787, 6.726, 10.444], [3.158, 5.423, 10.463], [7.792, -0.045, 10.459], [-3.89, 6.753, 10.422], [-2.7, 7.021, 12.483], [7.858, -1.355, 12.522], [0.77, 1.351, 6.248], [5.447, -4.049, 6.277], [3.112, 2.702, 6.254], [5.45, 1.334, 6.264], [10.126, -4.05, 6.253], [-1.559, 2.691, 6.278], [1.558, 0.0, 8.399], [1.567, 2.691, 8.41], [3.891, 1.355, 8.4], [6.238, 0.008, 8.422], [6.234, 2.686, 8.425], [-0.783, 1.352, 8.415], [0.757, 1.375, 10.428], [5.497, -4.03, 10.473], [3.118, 2.71, 10.461], [5.422, 1.326, 10.458], [10.135, -4.045, 10.435], [-1.592, 2.649, 10.581], [0.007, 1.973, 12.567], [4.87, -2.672, 12.425], [6.508, 3.689, 12.526], [8.647, -6.518, 12.435]], "held_atoms": [0, 1, 2, 3, 4, 5, 6, 7, 8, 9, 10, 11, 12, 13, 14, 15, 16, 17, 18, 19, 20, 21, 22, 23], "kicked_atoms": [36], "direction_of_the_kick": [0, 0, 1], "moves_of_over_0.2_Å_by_the_end_of_the_trial_at_10.25_eV": {"Ru 36": [1.14, 2.41, 6.74], "Cl 42": [3.64, 2.22, 3.22], "Cl 43": [0.81, -0.07, -0.1], "Ru 61": [0.01, 0.15, -0.14], "Cl 62": [0.58, 0.78, -0.13], "Cl 63": [-1.31, 0.85, -0.25], "Cl 64": [-0.04, -0.3, -0.09], "Cl 65": [-0.3, -0.16, 0.02]}}, "run_times": ["r²SCAN relaxation in VASP (66 atoms): 1,815 s on 32 vCPUs (AMD EPYC).", "single point in VASP (r²SCAN), 6 runs (63 to 66 atoms): 197 to 1,279 s each on 32 vCPUs (AMD EPYC, Intel Xeon).", "single points of a free atom or molecule in VASP, in several spin states (r²SCAN), 3 runs (1 to 3 atoms): 214 to 631 s each on 16 vCPUs (AMD EPYC).", "a leg of a r²SCAN trajectory in VASP, 27 runs (66 atoms): 1,517 to 11,705 s each on 32 vCPUs (AMD EPYC, Intel Xeon).", "single points in VASP (r²SCAN, r²SCAN+rVV10, PBEsol, RPBE), 2 runs (65 to 66 atoms): 296 to 424 s each on 32 vCPUs (AMD EPYC).", "single points of a free atom or molecule in VASP, in several spin states (r²SCAN, r²SCAN+rVV10, PBEsol, RPBE) (1 atoms): 620 s on 16 vCPUs (AMD EPYC).", "r²SCAN single point in VASP, with Bader's charges by critic2 (66 atoms): 425 s on 32 vCPUs (AMD EPYC)."]}